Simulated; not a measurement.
{"formula": "Ti5Pd5Cu2", "space_group": "C2/m", "property": "plasma frequency and Fermi velocity", "method": {"name": "r²SCAN", "program": "The DFT code and BoltzTraP2 26.3.1", "known_error": "In our tests on 28 metals, its plasma frequencies missed the measured ones by 13% in the median and were mostly too high, most of all in the magnets Fe and FeSn, at 1.7 and 2.6 times the measured."}, "notes": ["BoltzTraP2 interpolated the bands from 845 irreducible k-points. The sums over the Fermi surface are at 300 K, without spin–orbit coupling. The plasma frequency is Drude's, unscreened. All electrons are taken to have one mean free path λ, which isn't calculated. Correlations that make electrons heavier are left out."], "structure": {"cell": {"a": 12.754, "b": 3.274, "c": 9.258, "beta": 112.56}, "sites": [["Ti", "2a", 0, 0, 0], ["Ti", "4i", 0.1598, 0, 0.4938], ["Ti", "4i", 0.2558, 0, 0.2359], ["Pd", "2d", 0, 0.5, 0.5], ["Pd", "4i", 0.3474, 0, 0.0174], ["Pd", "4i", 0.4086, 0, 0.749], ["Cu", "4i", 0.0762, 0, 0.7399]], "relaxed_in": "r²SCAN", "starting_structure": "a calculated one from the Alexandria database"}, "values": {"plasma_frequency_eV": 2.66, "rms_fermi_velocity_1e5_m_per_s": 2.65, "resistivity_times_mean_free_path_1e-16_ohm_m2": 19.5, "lowest_plasma_frequency_eV": 1.49, "highest_plasma_frequency_eV": 3.61, "resistivity_times_mean_free_path_along_best_axis_1e-16_ohm_m2": 10.6, "resistivity_times_mean_free_path_along_worst_axis_1e-16_ohm_m2": 57.6}, "ground_state": {"method": "r²SCAN", "program": "dft", "energy_above_hull_meV_per_atom": 61, "magnetic_order": "none"}, "notes_on_the_results": {"notes": ["The plasma frequency is 3.61 eV along b, 2.44 along c and 1.49 normal to the bc plane, with a root mean square of 2.66. On their own k-mesh, these sums have 0.57 states per eV and atom at the Fermi level.", "The resistivity times λ is 10.6 × 10⁻¹⁶ Ω m² along b, 24.1 at 2° from c and 57.6 at 2° from the normal to the bc plane, with a harmonic mean of 19.5."]}, "run_times": {"this_property": ["r²SCAN single point with band energies, 5 runs (12 atoms, 288 k-points): from 11 s (bands at 125 k-points) to 27 s (bands at 845 k-points) on 16 vCPUs (AMD EPYC), summing to 98 s.", "BoltzTraP2, band interpolation and Boltzmann transport, 3 runs (12 atoms, 8 bands): from 3 s (125 irreducible k-points) to 5 s (845 irreducible k-points) on 4 vCPUs (Intel Xeon), summing to 11 s.", "Together these used 27 vCPU-minutes."]}}